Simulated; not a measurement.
{"formula": "Na2NiTeO6", "space_group": "P-31c", "property": "relaxed structure and formation energy", "method": {"name": "r²SCAN+U (U = 2.4 eV on Ni)", "program": "dft", "known_error": "On oxides and halides with a U in our tests, it missed measured formation enthalpies by 0.03 eV per atom and volumes by 1% on average. Its competing phases and elements may have used any of our builds. Put on one zero, their energies agreed within 0.13 meV per atom in nine of ten, but about one magnetic run in fifty ended in another state."}, "notes": ["A learned potential took the relaxation's first steps, and DFT finished it. No distortion of lower symmetry was looked for, except any that an order of spins or orbitals brings, so the crystal may be unstable against one.", "The values with spin–orbit coupling rest on a further run, with no atom moved. All the others leave it out.", "The hull is built from a list of measured and predicted phases of these elements, in the same method. Most of those were relaxed by a learned potential and then loosely by DFT, which in a few left the potential's cell as it was.", "The energies of the metals with a U, and of O₂, F₂ and Cl₂, each have a shift that is fitted to measured formation enthalpies.", "The formation energy is relative to bcc Na, Ni's fitted energy, trigonal Te and O₂'s fitted energy.", "Our list of phases has no other structure of this formula, so none was compared.", "In a compound of low-spin Fe, Co or Ni without moments, the gap in r²SCAN+U can be too wide as well as too narrow."], "values": {"formation_energy_eV_per_atom": -1.417, "energy_above_hull_meV_per_atom": 10, "band_gap_eV": 2.01, "gap_is_direct": true, "least_direct_gap_eV": 2.01, "density_g_per_cm3": 4.71, "volume_Å3_per_atom": 11.56, "magnetic_order": "none", "formation_energy_with_spin_orbit_eV_per_atom": -1.411, "band_gap_with_spin_orbit_eV": 2.01, "least_direct_gap_with_spin_orbit_eV": 2.01, "dimensions_of_bonding": 3, "is_polar": false, "nearest_neighbours_Å": {"Ni–O": 1.88, "Te–O": 1.94, "Na–O": 2.27}, "neighbours": {"Na": "6 O (3 at 2.27 and 3 at 2.44 Å) [NaO₆ octahedron, angles 66 to 101°]", "Ni": "6 O at 1.88 Å [NiO₆ octahedron, angles 82 to 98°]", "Te": "6 O at 1.94 Å [TeO₆ octahedron, angles 79 to 98°]", "O": "1 Ni at 1.88 Å, 1 Te at 1.94 Å (Ni–O–Te 100°) and 2 Na at 2.27 and 2.44 Å"}, "shortest_distances_of_other_pairs_Å": {"Na–Ni": 2.96, "Na–Na": 2.99}, "lowest_mixture_of_other_formulas": [{"formula": "Na2Ni2TeO6", "space_group": "C2/m", "share_of_atoms": 0.55, "formation_energy_eV_per_atom": -1.549, "structure_is_from": "OQMD"}, {"formula": "Na2TeO4", "space_group": "P4_122", "share_of_atoms": 0.35, "formation_energy_eV_per_atom": -1.643, "structure_is_by_analogy": true}, {"formula": "O2", "share_of_atoms": 0.1}], "energy_above_that_mixture_meV_per_atom": 10}, "structure": {"cell": {"a": 5.051, "c": 10.466}, "sites": [["Na", "4f", "1/3", "2/3", 0.5324], ["Ni", "2c", "1/3", "2/3", 0.25], ["Te", "2a", 0, 0, 0.25], ["O", "12i", 0.051, 0.3422, 0.1479]], "relaxed_in": "r²SCAN+U (U = 2.4 eV on Ni)", "before_relaxation": {"source": "a calculated one from the Open Quantum Materials Database", "space_group": "P-31c", "cell": {"a": 5.067, "c": 10.362}, "sites": [["Na", "4f", "1/3", "2/3", 0.535], ["Ni", "2c", "1/3", "2/3", 0.25], ["Te", "2a", 0, 0, 0.25], ["O", "12i", 0.0547, 0.3443, 0.1458]]}}, "notes_on_the_results": {"notes": ["Through its 6 O, Na shares a face with 1 Ni, edges with 3 Na, and corners with 3 Ni and 6 Te. Through its 6 O, Ni shares faces with 2 Na, edges with 3 Te, and corners with 6 Na. Through its 6 O, Te shares edges with 3 Ni, and corners with 12 Na.", "The relaxed crystal is itself among the listed phases, one from OQMD.", "No moments survive from a start with parallel spins.", "Occupations of the d shells' natural orbitals, out of 1 for each spin, with U = 2.4 eV on Ni: Ni, 1.00 × 2, 0.99, 0.53 × 2 in both spins.", "The band gap is direct, at a point near k = (0.66, −0.33, 0.24). Here k is in the reciprocal axes of the conventional cell."]}, "run_times": {"relaxation_and_ground_state": ["The learned potential PET-OMat, first guess at the structure, which DFT may not use (20 atoms): 9 s on 4 vCPUs (AMD EPYC).", "r²SCAN+U single point, 4 runs (20 atoms): from 13 s (32 k-points) to 45 s (48 k-points, spin-polarised) on 4 vCPUs (Intel Xeon), summing to 1.7 min.", "r²SCAN+U relaxation (20 atoms, 48 k-points, 6 steps): 25 s on 4 vCPUs (Intel Xeon).", "r²SCAN+U single point with band energies, 3 runs (20 atoms, 256 k-points): from 9 s (bands at 21 k-points) to 15 s (bands at 35 k-points) on 16 vCPUs (Intel Xeon), summing to 36 s.", "r²SCAN+U+SOC single point with band energies (20 atoms, 32 k-points, bands at 10 k-points): 9 s on 16 vCPUs (Intel Xeon).", "Together these used 21 vCPU-minutes."]}}